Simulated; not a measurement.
{"material": "amorphous SiO₂/largely crystalline HfO₂ with an oxide layer of Ti, at 3.6×10¹⁴ cations/cm²", "family": "thinner and thicker dipole layers between amorphous silica and largely crystalline hafnia", "design": {"dopant": "Ti", "codopant": null, "share": 50, "cations": 4}, "added_cations_1e14_per_cm2": {"Ti": 3.63}, "method": "Learned potentials made this structure. NEP89 quenched the two films, and PET-MAD relaxed them, and then, with every mass set to 25 u, melted the middle of the stack at 5000 K, held it at 3200 K for 4.5 ps, cooled it to 1400 K in 9 ps and then to 100 K, and relaxed it. r²SCAN at 500 eV (PAW, Γ point, dipole correction) then relaxed it for up to 12 steps, towards 0.12 eV/Å. Atoms tagged 0 stayed where the potentials put them, and those tagged 2 moved as one body. The undoped stacks' and crystalline oxides' values were calculated beforehand in the DFT code, with the same PAW files. A threshold shift is the vacuum step of a blank, which is the same stack with a layer of HfO₂, less this stack's. The blank's layer has as many cations as this one. What HSE06 adds to the blank is taken from a blank with eight. No cell was tested for whether bonds still join the silica to the hafnia.", "check_against_measurements": "At this dose the method failed its check. With La, Al and Y, mean shifts from the blank were 0.165 V off, where predicting no shift gives 0.166, though the three came out in the measured order. From the stack with no layer, which wasn't the check's zero, they were 0.05 V off. The measured values were interpolated or scaled from other doses, and the other elements and quantities are unchecked at this one. Measured with Ti alone, in other stacks: about +0.25 V for 1 nm of its oxide (Maeng et al., Applied Physics Letters 96, 082905, 2010).", "limits": "There is no silicon channel, gate metal or fixed charge, and the layer was put at the interface by hand. The potentials have no explicit long-range electrostatics. PET-MAD's energies favour large dipoles more than r²SCAN's do, so it probably exaggerates differences between layers. The slab's free faces can set its gap. The melt's height is fixed by an assumed volume for each oxide, which the added thickness mostly repeats.", "note": "This is one small glass. Its step scatters from glass to glass by 0.6 to 1.2 V, depending on the layer, so only the mean of many is a prediction. A state's shares are as the DFT code divides it among the atoms, and another division would give other shares.", "zero_of_the_shifts": "The blank only adds HfO₂ to HfO₂, which should shift nothing, yet its vacuum step lies 0.21 ± 0.05 V from that of the stack with no layer, for an unknown cause. So the zero of these shifts is unsure by about that much, and those from the blank were mostly more negative than the measured ones. This layer's mean shift is negative from the blank and positive from the stack with no layer, so the calculation doesn't show which way it moves a threshold.", "threshold_shift_of_all_cells_V": {"mean": -0.083, "standard_error": 0.065, "cells": 126, "mean_from_the_stack_with_no_layer": 0.122}, "r2SCAN": {"vacuum_step_hafnia_less_silica_eV": -1.946, "slab_gap_eV": 3.239, "highest_filled_state_shares": {"O": 0.95, "Si": 0.02, "Hf": 0.02, "Ti": 0.01}, "lowest_empty_state_shares": {"O": 0.18, "Si": 0.0, "Hf": 0.04, "Ti": 0.77}, "threshold_shift_V": 0.052, "largest_force_left_eV_per_angstrom": 0.112, "dopants": {"Ti": {"effective_coordination_number": 4.37, "oxygen_bond_angstrom": 1.876, "share_of_its_oxygens_on_Si": 0.13, "share_of_its_oxygens_on_Hf": 0.8}}, "Si_O_Si_bridges": 44, "oxygens_on_one_Si": 8, "O_O_bonds": 0}, "structure_from_the_learned_potentials": {"cell_angstrom": [10.5, 10.5, 28.0], "elements": "O O O Si O Si O Si O O O Si Si O Si O Si O O Si O O O Si Si O O O Si Si O Si O Si O Si O Si O Si O O Si O Si O O O O Si O O O O O O O O O O Si O Si O Si O O O O O Si O O O O O Hf O Hf Hf Hf Hf O O O O Hf O O Hf O O Hf O O Hf O O Hf O O O Hf O O O O Hf O Hf Hf O O O Hf O Hf O Hf O Hf O O Hf O O O O O O O O O O Hf Hf O Hf O Hf O O Hf O Ti O Ti O O O O O Ti O O Ti", "tags": "000101100101110000010110110111000110101010011011010010101100001101010001111121112211212122222212221121112121221222111212111222212112112122122112111111111111", "positions_angstrom": [[5.747, 2.725, 7.741], [1.735, 3.892, 5.772], [0.318, 4.396, 7.919], [6.216, 3.145, 9.247], [6.294, 5.914, 7.601], [4.74, 4.123, 11.58], [1.327, 3.95, 10.352], [0.259, 4.372, 6.291], [9.318, 0.576, 5.51], [8.973, 3.842, 12.029], [5.131, 6.697, 5.505], [9.693, 9.7, 10.808], [0.613, 5.041, 9.358], [9.735, 5.464, 10.12], [8.843, 1.992, 6.171], [10.344, 5.91, 5.888], [7.461, 5.685, 8.703], [9.013, 8.357, 6.15], [1.593, 8.544, 7.874], [6.549, 9.192, 11.128], [6.5, 4.325, 5.55], [5.634, 8.969, 9.817], [10.155, 9.819, 12.333], [5.953, 2.95, 6.152], [1.518, 8.012, 9.39], [3.948, 2.543, 17.066], [3.918, 0.04, 8.737], [7.03, 6.438, 10.05], [6.879, 6.422, 11.66], [4.208, 8.954, 9.088], [9.634, 3.344, 5.681], [9.035, 6.769, 6.352], [1.346, 0.962, 8.543], [1.667, 4.187, 11.94], [10.376, 6.152, 16.917], [6.416, 5.857, 5.972], [0.212, 8.598, 10.138], [2.049, 9.017, 6.392], [6.67, 2.002, 10.325], [10.226, 0.905, 8.574], [2.832, 9.26, 14.78], [4.352, 7.884, 7.844], [3.193, 3.701, 6.5], [1.492, 6.394, 9.295], [2.818, 7.98, 15.715], [0.735, 9.336, 5.534], [2.958, 8.455, 10.03], [5.885, 5.194, 12.107], [9.304, 1.963, 7.74], [6.241, 1.624, 11.877], [8.743, 6.346, 7.925], [9.842, 10.011, 7.847], [10.041, 4.272, 14.557], [4.4, 3.028, 5.587], [8.121, 9.267, 10.72], [3.531, 5.275, 6.981], [4.995, 3.977, 9.966], [3.246, 4.605, 11.988], [7.236, 1.981, 5.836], [2.794, 10.474, 6.499], [9.833, 9.723, 6.247], [7.792, 6.409, 5.397], [9.57, 5.295, 11.714], [7.201, 1.924, 13.166], [3.943, 6.858, 6.607], [9.807, 0.677, 10.113], [7.516, 4.09, 9.02], [8.407, 6.301, 12.259], [2.828, 7.73, 5.794], [3.059, 2.506, 7.622], [2.815, 0.906, 7.852], [6.012, 0.025, 11.882], [2.188, 5.765, 18.332], [0.679, 1.859, 16.538], [5.831, 0.488, 15.161], [9.358, 7.946, 18.894], [0.522, 5.564, 22.173], [0.61, 5.44, 12.36], [0.702, 7.269, 18.313], [0.623, 1.825, 18.489], [2.273, 8.228, 21.068], [7.521, 5.565, 22.173], [1.313, 2.997, 12.978], [7.766, 0.182, 16.894], [7.522, 6.817, 20.589], [4.91, 3.331, 14.981], [9.271, 8.228, 21.071], [2.177, 3.023, 18.876], [7.52, 4.093, 20.785], [5.768, 2.977, 21.075], [0.52, 9.343, 20.785], [9.27, 4.417, 22.6], [7.523, 0.312, 22.179], [7.519, 1.566, 20.597], [7.062, 8.053, 16.673], [0.521, 0.312, 22.179], [5.776, 9.665, 22.6], [2.271, 4.415, 22.602], [0.512, 5.961, 15.088], [3.938, 0.126, 16.739], [7.524, 9.346, 20.782], [5.744, 7.831, 18.946], [7.567, 7.106, 18.289], [7.288, 5.292, 17.774], [5.766, 1.609, 22.551], [5.696, 2.647, 18.97], [2.269, 6.857, 22.54], [7.344, 1.651, 18.339], [5.771, 6.86, 22.542], [4.02, 5.564, 22.171], [2.807, 4.216, 17.228], [4.018, 4.091, 20.782], [9.269, 9.664, 22.603], [9.273, 1.607, 22.551], [5.823, 9.58, 16.723], [1.699, 4.101, 15.616], [4.036, 1.193, 18.519], [2.268, 1.605, 22.553], [8.274, 3.548, 13.833], [5.768, 4.419, 22.597], [1.858, 0.014, 16.127], [7.214, 4.88, 14.803], [7.164, 2.604, 16.555], [2.269, 2.974, 21.078], [0.521, 6.816, 20.587], [4.021, 6.817, 20.587], [2.274, 9.662, 22.598], [4.192, 7.972, 16.668], [9.274, 6.858, 22.545], [2.469, 6.528, 15.144], [1.533, 8.386, 16.734], [0.521, 1.564, 20.596], [0.151, 10.176, 15.178], [4.515, 5.267, 17.31], [9.269, 2.977, 21.076], [3.965, 6.933, 18.463], [4.018, 1.566, 20.595], [5.774, 8.228, 21.068], [2.443, 8.152, 19.037], [4.023, 0.312, 22.178], [4.026, 9.344, 20.784], [9.206, 2.391, 18.862], [6.222, 4.337, 16.363], [0.521, 4.092, 20.785], [7.76, 0.819, 15.121], [10.13, 7.47, 14.24], [9.786, 9.214, 13.996], [4.955, 2.607, 12.166], [8.058, 9.791, 14.296], [1.981, 0.378, 18.297], [9.267, 1.964, 14.695], [2.531, 1.532, 14.844], [0.709, 2.728, 14.736], [6.328, 7.881, 12.083], [5.785, 0.132, 18.475], [4.307, 1.731, 15.32]]}, "structure_after_r2SCAN": {"cell_angstrom": [10.5, 10.5, 28.0], "elements": "O O O Si O Si O Si O O O Si Si O Si O Si O O Si O O O Si Si O O O Si Si O Si O Si O Si O Si O Si O O Si O Si O O O O Si O O O O O O O O O O Si O Si O Si O O O O O Si O O O O O Hf O Hf Hf Hf Hf O O O O Hf O O Hf O O Hf O O Hf O O Hf O O O Hf O O O O Hf O Hf Hf O O O Hf O Hf O Hf O Hf O O Hf O O O O O O O O O O Hf Hf O Hf O Hf O O Hf O Ti O Ti O O O O O Ti O O Ti", "tags": "000101100101110000010110110111000110101010011011010010101100001101010001111121112211212122222212221121112121221222111212111222212112112122122112111111111111", "positions_angstrom": [[5.747, 2.725, 7.741], [1.735, 3.892, 5.772], [0.318, 4.396, 7.919], [6.227, 3.133, 9.244], [6.294, 5.914, 7.601], [4.776, 4.093, 11.586], [1.358, 3.923, 10.334], [0.259, 4.372, 6.291], [9.318, 0.576, 5.51], [9.036, 3.816, 12.025], [5.131, 6.697, 5.505], [9.708, 9.672, 10.791], [0.644, 5.029, 9.353], [9.777, 5.458, 10.125], [8.843, 1.992, 6.171], [10.344, 5.91, 5.888], [7.461, 5.685, 8.703], [9.013, 8.357, 6.15], [1.593, 8.544, 7.874], [6.56, 9.165, 11.128], [6.5, 4.325, 5.55], [5.637, 8.956, 9.822], [10.204, 9.767, 12.313], [5.953, 2.95, 6.152], [1.534, 7.996, 9.383], [4.096, 2.465, 17.048], [3.918, 0.04, 8.737], [7.053, 6.435, 10.056], [6.91, 6.398, 11.666], [4.211, 8.954, 9.087], [9.634, 3.344, 5.681], [9.035, 6.769, 6.352], [1.346, 0.962, 8.543], [1.707, 4.134, 11.92], [10.517, 6.064, 16.896], [6.416, 5.857, 5.972], [0.212, 8.567, 10.115], [2.049, 9.017, 6.392], [6.698, 1.978, 10.305], [10.226, 0.905, 8.574], [2.972, 9.154, 14.752], [4.352, 7.884, 7.844], [3.193, 3.701, 6.5], [1.531, 6.376, 9.29], [2.957, 7.88, 15.697], [0.735, 9.336, 5.534], [2.964, 8.449, 10.027], [5.915, 5.17, 12.104], [9.304, 1.963, 7.74], [6.29, 1.596, 11.859], [8.743, 6.346, 7.925], [9.842, 10.011, 7.847], [10.125, 4.173, 14.59], [4.4, 3.028, 5.587], [8.134, 9.244, 10.725], [3.531, 5.275, 6.981], [5.006, 3.948, 9.972], [3.279, 4.562, 11.992], [7.236, 1.981, 5.836], [2.794, 10.474, 6.499], [9.833, 9.723, 6.247], [7.792, 6.409, 5.397], [9.614, 5.278, 11.713], [7.289, 1.874, 13.122], [3.943, 6.858, 6.607], [9.814, 0.657, 10.113], [7.516, 4.09, 9.02], [8.441, 6.27, 12.261], [2.828, 7.73, 5.794], [3.059, 2.506, 7.622], [2.815, 0.906, 7.852], [6.029, 0.002, 11.88], [2.33, 5.664, 18.298], [0.8, 1.763, 16.508], [5.98, 0.424, 15.152], [9.515, 7.86, 18.88], [0.68, 5.456, 22.148], [0.66, 5.386, 12.368], [0.856, 7.165, 18.294], [0.776, 1.742, 18.461], [2.431, 8.121, 21.044], [7.679, 5.457, 22.148], [1.374, 2.923, 12.94], [7.94, 0.107, 16.864], [7.68, 6.709, 20.565], [5.008, 3.272, 14.971], [9.429, 8.12, 21.047], [2.33, 2.939, 18.843], [7.677, 3.985, 20.761], [5.926, 2.869, 21.05], [0.678, 9.236, 20.761], [9.428, 4.309, 22.576], [7.68, 0.205, 22.154], [7.677, 1.458, 20.573], [7.21, 7.977, 16.661], [0.679, 0.204, 22.155], [5.934, 9.558, 22.576], [2.429, 4.307, 22.578], [0.637, 5.853, 15.067], [4.075, 0.045, 16.706], [7.682, 9.238, 20.757], [5.892, 7.734, 18.925], [7.722, 7.028, 18.27], [7.426, 5.22, 17.755], [5.924, 1.501, 22.527], [5.852, 2.546, 18.94], [2.427, 6.749, 22.516], [7.505, 1.566, 18.303], [5.929, 6.752, 22.518], [4.178, 5.457, 22.146], [2.943, 4.127, 17.177], [4.176, 3.984, 20.758], [9.427, 9.556, 22.579], [9.431, 1.499, 22.527], [5.954, 9.491, 16.676], [1.81, 4.007, 15.577], [4.194, 1.106, 18.487], [2.426, 1.497, 22.529], [8.372, 3.469, 13.819], [5.926, 4.311, 22.572], [1.992, -0.087, 16.095], [7.306, 4.803, 14.78], [7.313, 2.542, 16.534], [2.427, 2.866, 21.053], [0.679, 6.708, 20.563], [4.179, 6.709, 20.563], [2.432, 9.555, 22.574], [4.331, 7.884, 16.65], [9.431, 6.75, 22.52], [2.604, 6.414, 15.166], [1.679, 8.306, 16.717], [0.679, 1.457, 20.571], [0.289, 10.084, 15.131], [4.646, 5.169, 17.289], [9.427, 2.869, 21.052], [4.122, 6.832, 18.439], [4.176, 1.458, 20.571], [5.932, 8.121, 21.044], [2.603, 8.043, 19.011], [4.181, 0.204, 22.154], [4.184, 9.237, 20.76], [9.357, 2.306, 18.85], [6.358, 4.267, 16.36], [0.679, 3.984, 20.761], [7.916, 0.719, 15.093], [10.266, 7.374, 14.222], [9.897, 9.113, 13.968], [5.012, 2.58, 12.17], [8.164, 9.669, 14.287], [2.116, 0.296, 18.258], [9.392, 1.854, 14.622], [2.666, 1.449, 14.825], [0.809, 2.632, 14.711], [6.349, 7.856, 12.09], [5.94, 0.046, 18.419], [4.442, 1.657, 15.282]]}, "run_times": ["melt and quench of 2 cells with the learned potential PET-MAD, 64 runs (156 atoms): 2,020 to 5,730 s each on 4 vCPUs (AMD EPYC, Intel Xeon).", "r²SCAN relaxation, 128 runs (156 atoms): 102 to 724 s each on 16 vCPUs (AMD EPYC, Intel Xeon).", "HSE06 single point, 4 runs (156 atoms): 364 to 575 s each on 16 vCPUs (AMD EPYC)."]}